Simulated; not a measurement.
{"material": "Hg₀.₁₂₅Zn₀.₈₇₅Se/Ge on Ge(110)", "family": "junctions between semiconductors of different families", "design": {"substrate": "Ge", "face": "110", "first": "Hg0.125Zn0.875Se", "second": "Ge"}, "junction": "Hg₀.₁₂₅Zn₀.₈₇₅Se/Ge on Ge(110)", "substrate": "Ge", "face": "110", "method": "VASP. Each layer is strained to the substrate's lattice and relaxed in r²SCAN+rVV10. Its band edges are HSE06's, plus the shift that spin–orbit coupling gives the valence edge in r²SCAN. A superlattice of the two, relaxed in r²SCAN, lines them up. An alloy's conduction edge is the centre of its lowest unfolded valley. Its valence edge comes from the centre of its cell's three top levels, split again by the standard three-band formula, with its parents' calculated splitting under this strain and the cell's own strength of spin–orbit coupling.", "check_against_measurements": {"summary": "Against 14 measured junctions between families, the barrier for holes missed by 0.38 eV on average and by up to 0.75. Ten have germanium or its tin alloy as one side, six of them from one laboratory, and all ten steps came out too large in size. Only two join a III–V to a II–VI, and both came out about 0.2 eV too small. The other two, with silicon and copper chloride, came out 0.6 eV too small, and silicon-rich layers were left out of these rules after that was seen. Ten were measured on (001), where the offset depends on the interface's make-up, and all were calculated on (110). Barriers for electrons missed by 0.34 on average, their changes were no better than predicting none, and the gaps weren't scored.", "properties": {"barrier for holes": {"bar": "missed, with values 0.38 eV off on average against a bar of 0.34, though its error in a change is 0.17 where predicting no change has 0.49", "least_change_taken_as_resolved": "0.65 eV"}}, "failed": {"barrier for electrons": "an error in a change of 0.34 eV, against a bar of 0.17 and 0.33 for predicting no change"}}, "limits": "The atoms are at rest and the interfaces abrupt. Each layer is taken as coherent and uniform, whether or not it could be grown so. This method's gaps are mostly too small, by up to about 0.3 eV in cubic III–V compounds, 0.5 in cubic II–VI ones and 0.9 in ZnO, so it can close a narrow gap that is really open. Real interfaces between families mix and dope each other, which is left out. Against the centre of the top levels in cells of 256 atoms, in r²SCAN without spin–orbit coupling, an alloy's valence edge was mostly within 0.04 eV, but up to 0.12 too low in alloys of very unlike anions, whose highest, partly localised level lay up to 0.18 above it. The small cell also mixes the valleys, so the conduction edge can lie 0.3 eV above the cell's lowest level, and is then uncertain by about 0.1.", "definition": "A barrier is the step in energy that a carrier meets in passing from the first layer into the second, as the mean of the superlattice's two interfaces. For electrons it is the second layer's conduction edge less the first's, and for holes the first layer's valence edge less the second's.", "barriers_eV": {"HSE06": {"electrons": 0.113, "holes": -1.256}, "HSE06 with spin–orbit coupling": {"electrons": 0.113, "holes": -1.248}}, "alignment_as_calculated": "of type II, with electrons in the first layer and holes in the second, whose edges lie 0.60 eV apart (within the method's error of touching), though its smaller barrier is near enough to zero for the method's error to change the type", "first_layer": {"material": "Hg0.125Zn0.875Se", "cell": "one special quasirandom structure of 32 atoms", "unstrained_a_by_Vegards_law_A": 5.712, "mean_strain_in_plane_percent": -1.09, "strain_along_growth_axis_percent": 0.87, "mean_tensile_stress_in_plane_GPa": -1.2, "mean_bond_lengths_A": {"Hg–Se": 2.618, "Zn–Se": 2.443}, "band_gap_eV": {"HSE06": 1.955, "HSE06 with spin–orbit coupling": 1.851}, "HSE06_valleys_above_conduction_edge_eV": {"Γ": [0.0], "L": [1.39, 1.36, 1.24, 1.2], "X": [1.74, 1.77, 1.61], "Δ": [1.84, 1.87, 1.7]}, "splitting_of_top_two_valence_bands_from_its_parents_under_this_strain_eV": 0.069, "small_cells_own_highest_level_above_the_valence_edge_eV": 0.007, "structure_before_relaxing": {"cell_A": [[7.99, 0.0, 0.0], [0.0, 11.3, 0.0], [0.0, 0.0, 8.131]], "symbols": ["Hg", "Se", "Zn", "Se", "Zn", "Se", "Hg", "Se", "Zn", "Se", "Zn", "Se", "Zn", "Se", "Zn", "Se", "Zn", "Se", "Zn", "Se", "Zn", "Se", "Zn", "Se", "Zn", "Se", "Zn", "Se", "Zn", "Se", "Zn", "Se"], "positions_A": [[0.0, 0.0, 1.016], [0.0, 1.412, 3.049], [1.998, 2.825, 3.049], [1.998, 4.238, 1.016], [0.0, 0.0, 5.082], [0.0, 1.412, 7.115], [1.998, 2.825, 7.115], [1.998, 4.238, 5.082], [0.0, 5.65, 1.016], [0.0, 7.062, 3.049], [1.998, 8.475, 3.049], [1.998, 9.888, 1.016], [0.0, 5.65, 5.082], [0.0, 7.062, 7.115], [1.998, 8.475, 7.115], [1.998, 9.888, 5.082], [3.995, 0.0, 1.016], [3.995, 1.412, 3.049], [5.993, 2.825, 3.049], [5.993, 4.238, 1.016], [3.995, 0.0, 5.082], [3.995, 1.412, 7.115], [5.993, 2.825, 7.115], [5.993, 4.238, 5.082], [3.995, 5.65, 1.016], [3.995, 7.062, 3.049], [5.993, 8.475, 3.049], [5.993, 9.888, 1.016], [3.995, 5.65, 5.082], [3.995, 7.062, 7.115], [5.993, 8.475, 7.115], [5.993, 9.888, 5.082]]}, "structure_after_relaxing": {"cell_A": [[7.99, 0.0, 0.0], [0.0, 11.3, 0.0], [0.0, 0.0, 8.148]], "symbols": ["Hg", "Se", "Zn", "Se", "Zn", "Se", "Hg", "Se", "Zn", "Se", "Zn", "Se", "Zn", "Se", "Zn", "Se", "Zn", "Se", "Zn", "Se", "Zn", "Se", "Zn", "Se", "Zn", "Se", "Zn", "Se", "Zn", "Se", "Zn", "Se"], "positions_A": [[-0.004, 0.0, 1.056], [-0.003, 1.511, 3.191], [2.026, 2.848, 3.076], [1.994, 4.338, 1.149], [-0.022, -0.049, 5.068], [-0.115, 1.404, 7.0], [2.039, 2.884, 7.123], [2.002, 4.368, 4.967], [-0.03, 5.697, 1.037], [-0.012, 7.088, 3.054], [2.016, 8.461, 3.078], [2.118, 9.767, 1.017], [-0.029, 5.701, 5.072], [-0.0, 7.049, 7.127], [2.012, 8.453, 7.104], [1.999, 9.87, 5.09], [4.019, -0.015, 1.044], [3.999, 1.398, 3.056], [5.965, 2.871, 3.073], [5.992, 4.228, 1.017], [4.01, -0.022, 5.07], [4.117, 1.291, 7.132], [5.965, 2.878, 7.109], [5.978, 4.264, 5.091], [4.021, 5.683, 1.037], [4.008, 7.054, 3.063], [5.976, 8.462, 3.074], [5.882, 9.738, 1.017], [4.018, 5.696, 5.073], [3.989, 7.015, 7.12], [5.972, 8.433, 7.103], [5.985, 9.836, 5.082]]}}, "second_layer": {"material": "Ge", "cell": "four atoms", "unstrained_a_by_Vegards_law_A": 5.65, "mean_strain_in_plane_percent": 0.0, "strain_along_growth_axis_percent": -0.0, "mean_tensile_stress_in_plane_GPa": -0.1, "mean_bond_lengths_A": {"Ge–Ge": 2.447}, "band_gap_eV": {"HSE06": 0.812, "HSE06 with spin–orbit coupling": 0.716}, "HSE06_valleys_above_conduction_edge_eV": {"L": [-0.0, -0.0, 0.0, 0.0], "Γ": [0.09], "Δ": [0.24, 0.24, 0.24], "X": [0.44, 0.44, 0.44]}, "r2SCAN_splitting_of_top_two_valence_bands_eV": 0.0, "structure_before_relaxing": {"cell_A": [[3.995, 0.0, 0.0], [0.0, 5.65, 0.0], [0.0, 0.0, 3.995]], "symbols": ["Ge", "Ge", "Ge", "Ge"], "positions_A": [[0.0, 0.0, 0.999], [0.0, 1.412, 2.996], [1.998, 2.825, 2.996], [1.998, 4.238, 0.999]]}, "structure_after_relaxing": {"cell_A": [[3.995, 0.0, 0.0], [0.0, 5.65, 0.0], [0.0, 0.0, 3.995]], "symbols": ["Ge", "Ge", "Ge", "Ge"], "positions_A": [[0.0, 0.0, 0.999], [0.0, 1.412, 2.996], [1.998, 2.825, 2.996], [1.998, 4.238, 0.999]]}}, "superlattice_before_relaxing": {"cell_A": [[7.99, 0.0, 0.0], [0.0, 11.3, 0.0], [0.0, 0.0, 32.277]], "symbols": ["Hg", "Se", "Zn", "Se", "Zn", "Se", "Hg", "Se", "Zn", "Se", "Zn", "Se", "Zn", "Se", "Zn", "Se", "Zn", "Se", "Zn", "Se", "Zn", "Se", "Zn", "Se", "Zn", "Se", "Zn", "Se", "Zn", "Se", "Zn", "Se", "Hg", "Se", "Zn", "Se", "Zn", "Se", "Hg", "Se", "Zn", "Se", "Zn", "Se", "Zn", "Se", "Zn", "Se", "Zn", "Se", "Zn", "Se", "Zn", "Se", "Zn", "Se", "Zn", "Se", "Zn", "Se", "Zn", "Se", "Zn", "Se", "Ge", "Ge", "Ge", "Ge", "Ge", "Ge", "Ge", "Ge", "Ge", "Ge", "Ge", "Ge", "Ge", "Ge", "Ge", "Ge", "Ge", "Ge", "Ge", "Ge", "Ge", "Ge", "Ge", "Ge", "Ge", "Ge", "Ge", "Ge", "Ge", "Ge", "Ge", "Ge", "Ge", "Ge", "Ge", "Ge", "Ge", "Ge", "Ge", "Ge", "Ge", "Ge", "Ge", "Ge", "Ge", "Ge", "Ge", "Ge", "Ge", "Ge", "Ge", "Ge", "Ge", "Ge", "Ge", "Ge", "Ge", "Ge", "Ge", "Ge", "Ge", "Ge", "Ge", "Ge"], "positions_A": [[7.986, 0.0, 1.056], [7.987, 1.511, 3.191], [2.026, 2.848, 3.076], [1.994, 4.338, 1.149], [7.968, 11.251, 5.068], [7.875, 1.404, 7.0], [2.039, 2.884, 7.123], [2.002, 4.368, 4.967], [7.961, 5.697, 1.037], [7.978, 7.088, 3.054], [2.016, 8.461, 3.078], [2.118, 9.767, 1.017], [7.961, 5.701, 5.072], [7.99, 7.049, 7.127], [2.012, 8.453, 7.104], [1.999, 9.87, 5.09], [4.019, 11.285, 1.044], [3.999, 1.398, 3.056], [5.965, 2.871, 3.073], [5.992, 4.228, 1.017], [4.01, 11.278, 5.07], [4.117, 1.291, 7.132], [5.965, 2.878, 7.109], [5.978, 4.264, 5.091], [4.021, 5.683, 1.037], [4.008, 7.054, 3.063], [5.976, 8.462, 3.074], [5.882, 9.738, 1.017], [4.018, 5.696, 5.073], [3.989, 7.015, 7.12], [5.972, 8.433, 7.103], [5.985, 9.836, 5.082], [7.986, 0.0, 9.204], [7.987, 1.511, 11.339], [2.026, 2.848, 11.224], [1.994, 4.338, 9.297], [7.968, 11.251, 13.216], [7.875, 1.404, 15.148], [2.039, 2.884, 15.271], [2.002, 4.368, 13.115], [7.961, 5.697, 9.185], [7.978, 7.088, 11.202], [2.016, 8.461, 11.226], [2.118, 9.767, 9.165], [7.961, 5.701, 13.22], [7.99, 7.049, 15.276], [2.012, 8.453, 15.252], [1.999, 9.87, 13.239], [4.019, 11.285, 9.192], [3.999, 1.398, 11.204], [5.965, 2.871, 11.221], [5.992, 4.228, 9.165], [4.01, 11.278, 13.218], [4.117, 1.291, 15.28], [5.965, 2.878, 15.258], [5.978, 4.264, 13.239], [4.021, 5.683, 9.185], [4.008, 7.054, 11.211], [5.976, 8.462, 11.222], [5.882, 9.738, 9.165], [4.018, 5.696, 13.221], [3.989, 7.015, 15.268], [5.972, 8.433, 15.251], [5.985, 9.836, 13.23], [7.99, 0.0, 17.295], [7.99, 1.412, 19.293], [1.998, 2.825, 19.293], [1.998, 4.238, 17.295], [7.99, 0.0, 21.29], [7.99, 1.412, 23.288], [1.998, 2.825, 23.288], [1.998, 4.238, 21.29], [7.99, 0.0, 25.285], [7.99, 1.412, 27.283], [1.998, 2.825, 27.283], [1.998, 4.238, 25.285], [7.99, 0.0, 29.28], [7.99, 1.412, 31.278], [1.998, 2.825, 31.278], [1.998, 4.238, 29.28], [7.99, 5.65, 17.295], [7.99, 7.062, 19.293], [1.998, 8.475, 19.293], [1.998, 9.888, 17.295], [7.99, 5.65, 21.29], [7.99, 7.062, 23.288], [1.998, 8.475, 23.288], [1.998, 9.888, 21.29], [7.99, 5.65, 25.285], [7.99, 7.062, 27.283], [1.998, 8.475, 27.283], [1.998, 9.888, 25.285], [7.99, 5.65, 29.28], [7.99, 7.062, 31.278], [1.998, 8.475, 31.278], [1.998, 9.888, 29.28], [3.995, 0.0, 17.295], [3.995, 1.412, 19.293], [5.993, 2.825, 19.293], [5.993, 4.238, 17.295], [3.995, 0.0, 21.29], [3.995, 1.412, 23.288], [5.993, 2.825, 23.288], [5.993, 4.238, 21.29], [3.995, 0.0, 25.285], [3.995, 1.412, 27.283], [5.993, 2.825, 27.283], [5.993, 4.238, 25.285], [3.995, 0.0, 29.28], [3.995, 1.412, 31.278], [5.993, 2.825, 31.278], [5.993, 4.238, 29.28], [3.995, 5.65, 17.295], [3.995, 7.062, 19.293], [5.993, 8.475, 19.293], [5.993, 9.888, 17.295], [3.995, 5.65, 21.29], [3.995, 7.062, 23.288], [5.993, 8.475, 23.288], [5.993, 9.888, 21.29], [3.995, 5.65, 25.285], [3.995, 7.062, 27.283], [5.993, 8.475, 27.283], [5.993, 9.888, 25.285], [3.995, 5.65, 29.28], [3.995, 7.062, 31.278], [5.993, 8.475, 31.278], [5.993, 9.888, 29.28]]}, "superlattice_after_relaxing": {"cell_A": [[7.99, 0.0, 0.0], [0.0, 11.3, 0.0], [0.0, 0.0, 32.277]], "symbols": ["Hg", "Se", "Zn", "Se", "Zn", "Se", "Hg", "Se", "Zn", "Se", "Zn", "Se", "Zn", "Se", "Zn", "Se", "Zn", "Se", "Zn", "Se", "Zn", "Se", "Zn", "Se", "Zn", "Se", "Zn", "Se", "Zn", "Se", "Zn", "Se", "Hg", "Se", "Zn", "Se", "Zn", "Se", "Hg", "Se", "Zn", "Se", "Zn", "Se", "Zn", "Se", "Zn", "Se", "Zn", "Se", "Zn", "Se", "Zn", "Se", "Zn", "Se", "Zn", "Se", "Zn", "Se", "Zn", "Se", "Zn", "Se", "Ge", "Ge", "Ge", "Ge", "Ge", "Ge", "Ge", "Ge", "Ge", "Ge", "Ge", "Ge", "Ge", "Ge", "Ge", "Ge", "Ge", "Ge", "Ge", "Ge", "Ge", "Ge", "Ge", "Ge", "Ge", "Ge", "Ge", "Ge", "Ge", "Ge", "Ge", "Ge", "Ge", "Ge", "Ge", "Ge", "Ge", "Ge", "Ge", "Ge", "Ge", "Ge", "Ge", "Ge", "Ge", "Ge", "Ge", "Ge", "Ge", "Ge", "Ge", "Ge", "Ge", "Ge", "Ge", "Ge", "Ge", "Ge", "Ge", "Ge", "Ge", "Ge", "Ge", "Ge"], "positions_A": [[7.999, 0.154, 0.811], [7.991, 1.299, 3.231], [2.011, 2.637, 3.047], [1.994, 4.125, 1.048], [7.973, 11.061, 5.104], [7.881, 1.217, 7.034], [2.037, 2.717, 7.056], [2.006, 4.208, 4.906], [7.986, 5.623, 0.98], [7.985, 6.896, 3.085], [2.016, 8.262, 3.092], [2.07, 9.704, 1.095], [7.96, 5.524, 5.103], [7.995, 6.87, 7.146], [2.017, 8.269, 7.11], [2.004, 9.682, 5.099], [3.991, 11.253, 1.001], [3.998, 1.223, 3.119], [5.981, 2.649, 3.111], [5.996, 4.12, 1.083], [4.017, 11.082, 5.105], [4.114, 1.116, 7.144], [5.97, 2.688, 7.112], [5.98, 4.089, 5.101], [3.998, 5.613, 0.966], [4.009, 6.87, 3.079], [5.983, 8.27, 3.055], [5.923, 9.719, 1.076], [4.025, 5.524, 5.099], [3.994, 6.837, 7.141], [5.978, 8.255, 7.104], [5.99, 9.643, 5.076], [7.996, -0.154, 9.263], [7.99, 1.358, 11.392], [2.033, 2.682, 11.205], [1.997, 4.145, 9.262], [7.981, 11.069, 13.242], [7.92, 1.215, 15.229], [2.009, 2.941, 15.503], [2.01, 4.155, 13.117], [7.968, 5.506, 9.19], [7.983, 6.897, 11.205], [2.022, 8.255, 11.193], [2.116, 9.591, 9.159], [7.98, 5.482, 13.205], [7.992, 6.963, 15.218], [1.993, 8.466, 15.306], [2.004, 9.695, 13.169], [4.02, 11.098, 9.193], [4.003, 1.231, 11.189], [5.963, 2.703, 11.202], [5.997, 4.05, 9.155], [4.014, 11.084, 13.178], [4.074, 1.211, 15.191], [5.995, 2.76, 15.305], [5.988, 4.077, 13.222], [4.021, 5.491, 9.195], [4.017, 6.859, 11.227], [5.982, 8.268, 11.19], [5.896, 9.568, 9.155], [4.013, 5.488, 13.239], [3.993, 6.975, 15.234], [5.996, 8.461, 15.316], [5.995, 9.672, 13.173], [7.973, 0.015, 17.368], [7.978, 1.593, 19.254], [1.995, 2.99, 19.358], [1.995, 4.465, 17.437], [7.992, 0.183, 21.263], [7.989, 1.597, 23.258], [1.994, 3.004, 23.332], [1.994, 4.4, 21.34], [7.985, 0.174, 25.237], [7.986, 1.571, 27.231], [1.992, 2.986, 27.301], [1.992, 4.419, 25.318], [7.987, 0.158, 29.214], [7.991, 1.64, 31.127], [2.057, 2.924, 31.168], [2.013, 4.453, 29.264], [7.928, 5.748, 17.382], [7.972, 7.273, 19.301], [1.996, 8.664, 19.283], [1.992, 9.937, 17.201], [7.988, 5.813, 21.277], [7.985, 7.236, 23.275], [1.993, 8.65, 23.293], [1.994, 10.059, 21.291], [7.983, 5.829, 25.281], [7.985, 7.237, 27.281], [1.988, 8.657, 27.302], [1.989, 10.063, 25.293], [7.988, 5.842, 29.287], [7.988, 7.108, 31.374], [2.01, 8.489, 31.226], [2.004, 10.061, 29.323], [4.007, 0.014, 17.348], [4.001, 1.59, 19.247], [5.989, 3.017, 19.286], [5.99, 4.267, 17.187], [3.986, 0.183, 21.267], [3.987, 1.59, 23.276], [5.986, 3.001, 23.296], [5.987, 4.406, 21.296], [3.991, 0.17, 25.271], [3.991, 1.575, 27.274], [5.99, 2.987, 27.296], [5.988, 4.412, 25.298], [3.993, 0.187, 29.286], [3.99, 1.443, 31.381], [5.931, 2.919, 31.185], [5.974, 4.448, 29.271], [4.053, 5.748, 17.388], [4.009, 7.272, 19.303], [5.989, 8.685, 19.336], [5.992, 9.904, 17.235], [3.989, 5.814, 21.275], [3.99, 7.235, 23.269], [5.987, 8.65, 23.303], [5.989, 10.084, 21.323], [3.992, 5.829, 25.271], [3.993, 7.261, 27.249], [5.994, 8.659, 27.305], [5.991, 10.062, 25.299], [3.994, 5.865, 29.234], [3.995, 7.077, 31.34], [5.977, 8.491, 31.221], [5.98, 10.061, 29.321]]}, "run_times": ["r²SCAN+rVV10 relaxation of a strained layer in VASP, 2 runs (4 to 32 atoms): 65 to 2,094 s each on 16 vCPUs (AMD EPYC, Intel Xeon).", "r²SCAN and HSE06 levels of a strained layer in VASP, 2 runs (4 to 32 atoms): 246 to 2,319 s each on 16 vCPUs (Intel Xeon).", "r²SCAN levels of a strained layer, without and with spin–orbit coupling, in VASP, 2 runs (4 to 32 atoms): 62 to 662 s each on 16 vCPUs (AMD EPYC, Intel Xeon).", "r²SCAN relaxation of the superlattice in VASP (128 atoms): 3,565 s on 60 vCPUs (Intel Xeon)."]}